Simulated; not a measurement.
{"formula": "Rh2PtGe", "space_group": "Cmcm", "property": "electric field gradients and quadrupole couplings", "method": {"name": "r²SCAN", "program": "dft", "known_error": "These runs use the DFT code's usual PAW data, as the ground state did."}, "notes": ["The gradients are for atoms at rest. Vzz is the tensor's principal value of largest size. A coupling is the size of eQVzz/h, for the isotope's tabulated quadrupole moment Q (Stone, IAEA, INDC(NDS)-0833, 2021).", "Spin–orbit coupling is left out, which can move the gradients at and beside Pt. In our tests it moved some heavy elements' by next to nothing, and Bi's in Bi₂Se₃ by over half.", "We haven't compared a gradient at Pt with measurement, so the known error doesn't cover it.", "The gradients are those of the magnetic state, whose order, uneven filling of the orbitals or slight distortion can give a site a gradient or an asymmetry that the structure's symmetry forbids. Where it makes a site's atoms differ, the largest is given. An NQR line leaves out the hyperfine field of that order, which would split it.", "The remaining notes are on the crystal's structure and ground state.", "The magnetic orders were compared without spin–orbit coupling, which is strong on Rh, and can change which is lowest."], "caution": "Some of these results are doubtful; see the notes after them.", "values": {"sites": {"Rh": {"Vzz_1e21_V_per_m2": -1.23, "asymmetry": 0.06}, "Pt": {"Vzz_1e21_V_per_m2": 6.51, "asymmetry": 0.29, "Vzz_axis": "along b"}, "Ge": {"Vzz_1e21_V_per_m2": 9.15, "asymmetry": 0.68, "isotope": "73Ge", "quadrupole_coupling_size_MHz": 43.4, "highest_NQR_line_MHz": 6.94}}}, "structure": {"cell": {"a": 2.862, "b": 10.93, "c": 7.364}, "sites": [["Rh", "8f", 0, 0.1352, 0.0525], ["Pt", "4c", 0, 0.4682, 0.25], ["Ge", "4c", 0, 0.7664, 0.25]], "relaxed_in": "r²SCAN", "starting_structure": "a calculated one from the Alexandria database"}, "ground_state": {"method": "r²SCAN", "program": "dft", "energy_above_hull_meV_per_atom": 98, "magnetic_order": "ferromagnetic"}, "notes_on_the_results": {"notes": ["By Löwdin's projections in the DFT code, Pt's d orbitals hold 8.95 electrons, and dxy + dx²−y² − (dxz + dyz)/2 − dz² is +0.03, with z along the axis of Vzz. These counts move charge from anions to cations, so they compare only between sites with like neighbours, and to about 0.03 electron. A positive imbalance makes Vzz more positive, but uneven p orbitals, which aren't counted, often outweigh it.", "The gradient at Pt is what is left of large parts that cancel.", "At Rh and Ge, a coarser mesh of k-points may change the gradient by up to a quarter, or by 0.04 × 10²¹ V/m² where it is small.", "The remaining notes are on the crystal's structure and ground state.", "DFT often gives a metal weak moments that the real one lacks, so this one's may not be real."]}, "run_times": {"this_property": ["r²SCAN single point with electric field gradients (8 atoms, 3,600 k-points, spin-polarised): 3.5 min on 16 vCPUs (Intel Xeon).", "r²SCAN single point with electric field gradients on a coarser k-mesh as a check (8 atoms, 1,800 k-points, spin-polarised): 88 s on 16 vCPUs (Intel Xeon).", "r²SCAN single point (8 atoms, 864 k-points, spin-polarised): 48 s on 16 vCPUs (Intel Xeon).", "Together these used 93 vCPU-minutes."]}}